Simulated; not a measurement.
{"formula": "CaMg7Ag5", "space_group": "Imm2", "property": "Bader charges", "method": {"name": "r²SCAN, with Bader's analysis of the density", "program": "our DFT code", "known_error": "In our tests on over 100 crystals, our DFT code's and VASP's mean charges of an element differed by 0.01 e in the median, and by about 0.3 e at most, in perchlorates, where our DFT code's match a calculation with all the electrons."}, "notes": ["Sites are numbered by element in the order of the structure's list, and are given only where an element's atoms differ by 0.05 e or more.", "A Bader charge is not an oxidation state: in a salt it's usually smaller, and in an alloy it also counts how the atoms share the space.", "Our own script averages the atoms' charges, and gives any maximum of the density on a bond between two like atoms of a non-metal or metalloid to those atoms.", "Electrons between the atoms, as in an electride, count as an atom's unless the density has a maximum there."], "values": {"mean_charges_e": {"Ca": 1.36, "Mg": 1.21, "Ag": -1.97}, "charges_of_unlike_sites_e": {"Mg1": 1.19, "Mg2": 1.05, "Mg3": 1.27, "Mg4": 1.31, "Mg5": 1.17, "Ag1": -1.38, "Ag2": -2.11}, "mean_basin_volumes_Å3": {"Ca": 16.1, "Mg": 10.3, "Ag": 35.8}}, "structure": {"cell": {"a": 5.62, "b": 9.811, "c": 9.698}, "sites": [["Ca", "2a", 0, 0, 0], ["Mg", "2a", 0, 0, 0.3368], ["Mg", "2a", 0, 0, 0.6486], ["Mg", "2b", 0, 0.5, 0.2716], ["Mg", "4d", 0, 0.2928, 0.5021], ["Mg", "4d", 0, 0.3467, 0.986], ["Ag", "2b", 0, 0.5, 0.7143], ["Ag", "8e", 0.2486, 0.2545, 0.2471]], "relaxed_in": "r²SCAN", "starting_structure": "a calculated one from the Alexandria database"}, "ground_state": {"method": "r²SCAN", "program": "our DFT code", "energy_above_hull_meV_per_atom": 30, "magnetic_order": "none"}, "run_times": {"this_property": ["Our DFT code, r²SCAN single point with Bader charges (13 atoms, 375 k-points): 23 s on 16 vCPUs (AMD EPYC)."]}}